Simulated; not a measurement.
{"material": "amorphous SiO₂/largely crystalline HfO₂ with an oxide layer of 75% Ga and 25% Al", "family": "dipole layers between amorphous silica and largely crystalline hafnia", "design": {"dopant": "Al", "codopant": "Ga", "share": 75}, "added_cations_1e14_per_cm2": {"Al": 1.81, "Ga": 5.44}, "method": "Learned potentials made this structure. NEP89 quenched the two films, and PET-MAD relaxed them, and then, with every mass set to 25 u, melted the middle of the stack at 5000 K, held it at 3200 K for 4.5 ps, cooled it to 1400 K in 9 ps and then to 100 K, and relaxed it. r²SCAN at 500 eV (PAW, Γ point, dipole correction) then relaxed it for up to 12 steps, towards 0.12 eV/Å. Atoms tagged 0 stayed where the potentials put them, and those tagged 2 moved as one body. The undoped stacks' and crystalline oxides' values were calculated beforehand in the DFT code, with the same PAW files. A threshold shift is the vacuum step of a blank, which is the same stack with a layer of HfO₂, less this stack's.", "check_against_measurements": "This method missed its check: for six elements, differences between mean shifts were 0.32 V off, where 0.25 was allowed and predicting no change gives 0.44. That supports a large change's direction, and not its size. The other quantities are unchecked. Measured with Al alone, in other stacks: +40 mV for each 10¹⁴/cm² (Suarez-Segovia et al., IEEE Electron Device Letters), and +0.12 V for 0.56 nm of its oxide (Zheng et al., IEEE Transactions on Electron Devices, 2022). No measured shift was compared for Ga.", "limits": "There is no silicon channel, gate metal or fixed charge, and the layer was put at the interface by hand. The potentials have no explicit long-range electrostatics. PET-MAD's energies favour large dipoles more than r²SCAN's do, so it probably exaggerates differences between layers. The slab's free faces can set its gap. The melt's height is fixed by an assumed volume for each oxide, which the added thickness mostly repeats.", "note": "This is one small glass. Its step scatters from glass to glass by 0.6 to 1.2 V, depending on the layer, so only the mean of many is a prediction. A state's shares are as the DFT code divides it among the atoms, and another division would give other shares.", "zero_of_the_shifts": "The blank only adds HfO₂ to HfO₂, which should shift nothing, yet its vacuum step lies 0.26 ± 0.05 V from that of the stack with no layer, for an unknown cause. So the zero of these shifts is unsure by about that much, and those from the blank were mostly more negative than the measured ones.", "threshold_shift_of_all_cells_V": {"mean": 0.098, "standard_error": 0.073, "cells": 128, "mean_from_the_stack_with_no_layer": 0.363}, "r2SCAN": {"vacuum_step_hafnia_less_silica_eV": -1.192, "slab_gap_eV": 3.966, "highest_filled_state_shares": {"O": 0.94, "Si": 0.02, "Hf": 0.04, "Al": 0.0, "Ga": 0.0}, "lowest_empty_state_shares": {"O": 0.53, "Si": 0.02, "Hf": 0.14, "Al": 0.01, "Ga": 0.3}, "threshold_shift_V": -0.393, "largest_force_left_eV_per_angstrom": 0.044, "dopants": {"Al": {"effective_coordination_number": 4.64, "oxygen_bond_angstrom": 1.841, "share_of_its_oxygens_on_Si": 0.25, "share_of_its_oxygens_on_Hf": 0.62}, "Ga": {"effective_coordination_number": 3.91, "oxygen_bond_angstrom": 1.85, "share_of_its_oxygens_on_Si": 0.42, "share_of_its_oxygens_on_Hf": 0.63}}, "Si_O_Si_bridges": 42, "oxygens_on_one_Si": 11, "O_O_bonds": 0}, "structure_from_the_learned_potentials": {"cell_angstrom": [10.5, 10.5, 29.0], "elements": "O O Si O O O O Si O O O Si O O O Si O Si Si O O O O O O O Si O Si Si O O O Si O O Si O Si O Si O O O O Si O O Si O Si O O O O Si O O Si O O Si Si O O Si Si O Si Si O O O Hf O Hf O Hf Hf Hf Hf Hf O O O O O Hf O O O O O O O Hf O Hf O Hf O Hf O O Hf O Hf O Hf O O O Hf O O O O Hf O O O O O Hf O Hf Hf O O O Hf O Hf O O O O Hf O Hf O O O O Al Ga Ga O O Ga O O O O O Ga Al O Ga O Ga O O O", "tags": "01110110011110011111010011011001010100000110011000001100011110110000110111122212122222121112121122212221112212111122212212121121121111112222212111111111111111111111", "positions_angstrom": [[8.967, 6.445, 8.494], [9.556, 10.151, 13.815], [1.953, 2.672, 11.89], [5.041, 6.768, 10.036], [9.405, 0.626, 8.38], [9.108, 4.298, 13.462], [9.442, 4.712, 10.691], [9.169, 3.607, 6.626], [5.308, 5.463, 5.667], [3.237, 3.318, 12.877], [7.461, 9.325, 12.598], [7.342, 7.787, 12.174], [3.218, 6.711, 11.947], [7.286, 8.563, 8.258], [1.901, 3.538, 7.907], [9.374, 9.826, 15.423], [8.836, 0.372, 11.126], [2.077, 4.367, 9.253], [9.698, 10.419, 9.813], [2.904, 9.606, 10.108], [4.008, 9.13, 7.747], [3.646, 4.726, 9.44], [6.119, 5.39, 8.099], [0.86, 5.498, 9.168], [5.784, 7.427, 12.431], [7.716, 1.441, 13.265], [3.455, 10.267, 8.743], [5.674, 3.067, 13.735], [1.832, 10.192, 11.187], [6.698, 5.622, 6.548], [3.082, 10.198, 5.585], [0.68, 0.305, 10.248], [2.336, 0.606, 7.919], [8.414, 0.094, 12.695], [7.866, 4.524, 6.2], [1.71, 2.073, 18.473], [9.377, 0.523, 6.754], [7.292, 7.122, 6.192], [1.704, 3.716, 6.305], [3.676, 7.601, 5.452], [1.979, 0.696, 6.324], [2.398, 1.109, 11.859], [8.301, 6.905, 13.112], [3.804, 6.419, 7.631], [4.608, 0.813, 9.265], [4.894, 3.492, 12.402], [5.149, 10.422, 11.897], [8.884, 2.026, 6.301], [8.414, 7.812, 9.169], [9.402, 3.874, 8.211], [4.685, 5.792, 8.822], [0.396, 0.261, 6.176], [1.967, 3.275, 10.421], [0.541, 3.173, 12.434], [2.661, 4.949, 5.742], [9.754, 5.168, 9.116], [0.123, 4.007, 5.943], [0.559, 5.87, 12.408], [6.741, 1.987, 14.455], [5.176, 4.985, 12.002], [7.754, 7.504, 10.618], [7.172, 8.71, 6.624], [10.119, 4.589, 12.204], [5.077, 2.554, 11.105], [8.358, 9.813, 6.255], [4.127, 9.036, 6.13], [3.829, 6.07, 6.049], [2.122, 2.226, 5.748], [4.742, 6.525, 11.62], [4.925, 0.975, 10.839], [5.762, 9.239, 5.958], [9.636, 8.827, 9.476], [3.755, 5.322, 15.359], [5.605, 0.467, 19.276], [4.017, 1.831, 19.808], [3.797, 9.469, 22.014], [0.295, 5.588, 23.494], [2.044, 1.632, 23.117], [1.65, 6.013, 15.8], [7.292, 4.225, 22.024], [5.503, 5.647, 19.356], [2.045, 6.885, 23.122], [9.035, 5.635, 21.542], [7.297, 8.033, 23.548], [9.032, 0.384, 21.53], [0.294, 8.03, 23.544], [3.939, 9.642, 19.867], [0.294, 4.222, 22.019], [7.192, 9.889, 20.035], [7.438, 2.767, 15.676], [8.866, 9.269, 18.167], [5.547, 8.354, 21.733], [7.082, 6.26, 15.968], [2.043, 5.634, 21.538], [5.28, 6.898, 17.543], [7.317, 7.908, 17.506], [7.292, 2.78, 23.546], [7.294, 9.471, 22.014], [9.041, 3.108, 21.73], [8.933, 5.811, 19.479], [9.044, 8.355, 21.73], [0.293, 9.47, 22.015], [7.289, 0.338, 23.488], [0.12, 4.416, 19.641], [4.094, 0.478, 15.763], [0.341, 7.036, 19.742], [9.04, 1.634, 23.116], [5.543, 3.108, 21.732], [0.22, 8.407, 18.244], [5.546, 5.637, 21.54], [7.315, 4.547, 19.854], [1.353, 4.161, 14.963], [2.32, 0.439, 19.441], [3.669, 2.529, 16.067], [3.796, 0.335, 23.487], [2.046, 3.105, 21.727], [0.295, 2.778, 23.539], [8.853, 0.345, 19.414], [5.542, 0.385, 21.528], [3.795, 8.029, 23.544], [3.698, 6.937, 19.46], [2.045, 8.355, 21.73], [5.808, 9.321, 17.92], [5.546, 6.884, 23.126], [2.442, 0.354, 14.693], [3.592, 3.009, 18.183], [5.542, 1.631, 23.117], [5.219, 4.322, 17.741], [3.688, 4.442, 19.833], [0.286, 0.337, 23.487], [3.929, 8.463, 18.068], [9.57, 2.004, 18.612], [1.999, 5.812, 19.347], [10.125, 6.011, 15.417], [9.198, 6.84, 17.787], [0.276, 9.958, 19.821], [7.291, 5.588, 23.504], [9.043, 6.885, 23.126], [3.791, 2.777, 23.546], [3.795, 4.221, 22.021], [2.042, 0.382, 21.534], [1.94, 4.441, 17.748], [3.794, 5.587, 23.496], [3.624, 8.953, 16.091], [8.407, 2.083, 17.047], [1.939, 9.196, 15.162], [5.388, 5.511, 16.268], [2.042, 9.423, 18.165], [8.296, 8.563, 15.628], [9.923, 4.123, 15.07], [7.154, 6.979, 19.321], [1.388, 9.058, 12.211], [5.845, 0.75, 14.976], [1.867, 7.48, 14.45], [4.051, 0.757, 17.757], [1.653, 7.285, 12.568], [0.359, 3.227, 18.229], [7.177, 1.397, 18.354], [8.515, 6.808, 14.874], [1.784, 7.016, 17.527], [3.09, 3.636, 14.8], [8.978, 0.64, 16.203], [9.758, 3.432, 16.746], [0.275, 9.153, 16.049]]}, "structure_after_r2SCAN": {"cell_angstrom": [10.5, 10.5, 29.0], "elements": "O O Si O O O O Si O O O Si O O O Si O Si Si O O O O O O O Si O Si Si O O O Si O O Si O Si O Si O O O O Si O O Si O Si O O O O Si O O Si O O Si Si O O Si Si O Si Si O O O Hf O Hf O Hf Hf Hf Hf Hf O O O O O Hf O O O O O O O Hf O Hf O Hf O Hf O O Hf O Hf O Hf O O O Hf O O O O Hf O O O O O Hf O Hf Hf O O O Hf O Hf O O O O Hf O Hf O O O O Al Ga Ga O O Ga O O O O O Ga Al O Ga O Ga O O O", "tags": "01110110011110011111010011011001010100000110011000001100011110110000110111122212122222121112121122212221112212111122212212121121121111112222212111111111111111111111", "positions_angstrom": [[8.967, 6.445, 8.494], [9.402, 10.323, 13.711], [1.86, 2.671, 11.835], [5.006, 6.825, 9.998], [9.405, 0.626, 8.38], [9.003, 4.357, 13.341], [9.383, 4.718, 10.652], [9.169, 3.607, 6.626], [5.308, 5.463, 5.667], [3.118, 3.394, 12.774], [7.372, 9.412, 12.428], [7.323, 7.843, 12.118], [3.194, 6.876, 11.923], [7.286, 8.563, 8.258], [1.901, 3.538, 7.907], [9.176, 10.002, 15.307], [8.75, 0.502, 11.04], [2.073, 4.377, 9.241], [9.661, 10.447, 9.812], [2.863, 9.612, 10.091], [4.008, 9.13, 7.747], [3.641, 4.732, 9.444], [6.119, 5.39, 8.099], [0.86, 5.498, 9.168], [5.783, 7.447, 12.418], [7.515, 1.537, 13.14], [3.455, 10.267, 8.743], [5.51, 3.168, 13.666], [1.797, 10.216, 11.163], [6.698, 5.622, 6.548], [3.082, 10.198, 5.585], [0.636, 0.336, 10.249], [2.336, 0.606, 7.919], [8.269, 0.216, 12.582], [7.866, 4.524, 6.2], [1.455, 2.281, 18.295], [9.377, 0.523, 6.754], [7.292, 7.122, 6.192], [1.704, 3.716, 6.305], [3.676, 7.601, 5.452], [1.979, 0.696, 6.324], [2.367, 1.134, 11.81], [8.341, 7.061, 13.076], [3.804, 6.419, 7.631], [4.608, 0.813, 9.265], [4.769, 3.57, 12.316], [5.01, 10.505, 11.945], [8.884, 2.026, 6.301], [8.414, 7.812, 9.169], [9.402, 3.874, 8.211], [4.685, 5.792, 8.822], [0.396, 0.261, 6.176], [1.921, 3.27, 10.376], [0.436, 3.142, 12.367], [2.661, 4.949, 5.742], [9.754, 5.168, 9.116], [0.123, 4.007, 5.943], [0.585, 5.825, 12.3], [6.57, 2.087, 14.355], [5.063, 5.057, 11.929], [7.72, 7.469, 10.586], [7.172, 8.71, 6.624], [10.072, 4.59, 12.14], [5.01, 2.609, 11.049], [8.358, 9.813, 6.255], [4.127, 9.036, 6.13], [3.829, 6.07, 6.049], [2.122, 2.226, 5.748], [4.701, 6.616, 11.585], [4.863, 1.024, 10.842], [5.762, 9.239, 5.958], [9.609, 8.843, 9.524], [3.55, 5.478, 15.194], [5.329, 0.66, 19.093], [3.759, 2.035, 19.611], [3.502, 9.684, 21.821], [0.001, 5.803, 23.301], [1.749, 1.848, 22.925], [1.458, 6.118, 15.721], [6.998, 4.44, 21.831], [5.228, 5.844, 19.175], [1.751, 7.1, 22.929], [8.74, 5.85, 21.35], [7.002, 8.248, 23.356], [8.738, 0.599, 21.338], [0.0, 8.246, 23.352], [3.657, 9.841, 19.689], [-0.0, 4.437, 21.827], [6.902, 10.074, 19.842], [7.265, 2.92, 15.537], [8.596, 9.445, 18.003], [5.253, 8.57, 21.54], [6.844, 6.469, 15.822], [1.749, 5.849, 21.346], [5.007, 7.087, 17.367], [7.033, 8.122, 17.335], [6.998, 2.995, 23.354], [7.0, 9.686, 21.822], [8.747, 3.324, 21.538], [8.653, 6.012, 19.285], [8.749, 8.57, 21.537], [-0.001, 9.685, 21.823], [6.995, 0.553, 23.296], [-0.128, 4.619, 19.474], [3.876, 0.627, 15.608], [0.051, 7.23, 19.562], [8.746, 1.849, 22.924], [5.248, 3.323, 21.54], [-0.043, 8.598, 18.07], [5.252, 5.852, 21.348], [7.033, 4.747, 19.663], [1.174, 4.263, 14.848], [2.042, 0.634, 19.248], [3.485, 2.684, 15.918], [3.502, 0.55, 23.294], [1.752, 3.32, 21.535], [0.0, 2.993, 23.347], [8.569, 0.527, 19.235], [5.247, 0.6, 21.336], [3.501, 8.244, 23.352], [3.439, 7.132, 19.308], [1.75, 8.57, 21.537], [5.52, 9.517, 17.732], [5.252, 7.099, 22.934], [2.22, 0.526, 14.536], [3.332, 3.202, 18.001], [5.248, 1.846, 22.924], [4.968, 4.513, 17.567], [3.414, 4.637, 19.645], [-0.008, 0.552, 23.294], [3.637, 8.647, 17.902], [9.311, 2.207, 18.505], [1.734, 6.016, 19.184], [9.952, 6.114, 15.342], [8.926, 7.027, 17.591], [-0.002, 10.161, 19.631], [6.997, 5.803, 23.312], [8.749, 7.1, 22.933], [3.497, 2.992, 23.354], [3.5, 4.436, 21.828], [1.747, 0.597, 21.342], [1.692, 4.655, 17.568], [3.5, 5.802, 23.303], [3.374, 9.12, 15.922], [8.197, 2.266, 16.92], [1.715, 9.35, 14.96], [5.167, 5.7, 16.103], [1.768, 9.614, 17.994], [8.073, 8.762, 15.488], [9.765, 4.238, 14.958], [6.886, 7.178, 19.136], [1.311, 9.102, 12.19], [5.684, 0.861, 14.911], [1.666, 7.586, 14.37], [3.747, 0.898, 17.592], [1.576, 7.313, 12.51], [0.096, 3.415, 18.096], [6.922, 1.573, 18.175], [8.371, 6.97, 14.85], [1.566, 7.213, 17.394], [2.91, 3.791, 14.653], [8.807, 0.821, 16.094], [9.527, 3.613, 16.636], [0.064, 9.3, 15.899]]}, "run_times": ["melt and quench of 2 cells with the learned potential PET-MAD, 64 runs (164 atoms): 2,758 to 4,999 s each on 4 vCPUs (AMD EPYC, Intel Xeon).", "r²SCAN relaxation, 128 runs (164 atoms): 114 to 558 s each on 16 vCPUs (AMD EPYC, Intel Xeon).", "HSE06 single point, 4 runs (164 atoms): 427 to 525 s each on 16 vCPUs (AMD EPYC)."]}